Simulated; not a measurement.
{"formula": "ScZr2N2", "space_group": "Immm", "property": "surface energy and work function", "of": {"face": "(0 1 1)", "termination": "Zr, with N at 0.64 Å beneath it as cut"}, "method": {"name": "r²SCAN on a slab", "program": "dft", "known_error": "In our r²SCAN tests, work functions were 0.2 eV too low on average and up to 0.7 (37 faces of 16 crystals), and five elements' mean surface energies within 21% of measurement; compounds' are untested."}, "notes": ["The surface stress is rough: in our test on one face of a metal, it went from 0.8 to 1.9 N/m with the mesh and the thickness.", "The slab is bare and stoichiometric. A learned potential (PET-OMat) chose its cut and starting positions, from which r²SCAN relaxed it. A reconstruction may have been missed, and no other thickness was tried."], "structure": {"cell": {"a": 3.275, "b": 4.529, "c": 9.784}, "sites": [["Sc", "2a", 0, 0, 0], ["Zr", "4i", 0, 0, 0.319], ["N", "4j", 0.5, 0, 0.1635]], "relaxed_in": "r²SCAN", "starting_structure": "a calculated one from the Alexandria database", "slab": {"atoms": 20, "thickness_A": 16.4, "surface_cell": {"a": 3.28, "b": 5.63, "gamma": 73.1}}}, "values": {"surface_energy_J_per_m2": 2.07, "work_function_eV": 3.58, "tensile_surface_stress_averaged_over_directions_N_per_m": 2.3, "outer_atoms_move_out_from_slab_middle_A": {"Zr": -0.1}}, "ground_state": {"method": "r²SCAN", "program": "dft", "energy_above_hull_meV_per_atom": 107, "magnetic_order": "none"}, "notes_on_the_results": {"notes": ["The cut breaks 22.7 Sc–Zr (3.31 Å), 17.0 Zr–Zr (3.10 to 3.54 Å) and 11.3 Zr–N (2.27 Å) bonds per nm², for the two new faces together."]}, "run_times": {"this_property": ["The learned potential PET-OMat, first guess at the structure, which DFT may not use (5 atoms): 12 s on 4 vCPUs (Intel Xeon).", "The learned potential PET-OMat, screening and relaxations of candidate slabs, 3 runs (at most 112 atoms): from 28 s (1 face) to 94 s (14 faces) on 16 vCPUs, summing to 2.6 min.", "r²SCAN relaxation in a fixed cell (30 atoms, 64 k-points, cell with vacuum, 6 steps): 41 s on 16 vCPUs (AMD EPYC).", "r²SCAN single point, 3 runs: from 30 s (5 atoms, 4,176 k-points) to 2.7 min (30 atoms, 144 k-points, cell with vacuum) on 4 vCPUs, summing to 4.4 min.", "r²SCAN relaxation in a fixed cell, 3 runs (cell with vacuum): from 23 s (15 atoms, 88 k-points, 5 steps) to 39 s (30 atoms, 48 k-points, 7 steps) on 16 vCPUs (AMD EPYC), summing to 92 s.", "r²SCAN single point, 3 runs (cell with vacuum): from 14 s (15 atoms, 204 k-points) to 38 s (30 atoms, 108 k-points) on 16 vCPUs (AMD EPYC), summing to 89 s.", "r²SCAN single point, 2 runs (5 atoms): 64 s (2,720 k-points) and 69 s (2,856 k-points) on 4 vCPUs (AMD EPYC).", "Together these used 2.1 vCPU-hours.", "These runs were for 4 cuts of its faces together."]}}